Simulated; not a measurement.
{"formula": "CdScF5", "space_group": "C2/c", "property": "band gap", "method": {"name": "HSE06, without phonons or spin–orbit coupling, but for the values that name the coupling", "program": "dft"}, "structure": {"cell": {"a": 9.083, "b": 6.592, "c": 7.808, "beta": 115.33}, "sites": [["Cd", "4e", 0, 0.4611, 0.25], ["Sc", "4a", 0, 0, 0], ["F", "4e", 0, 0.0892, 0.25], ["F", "8f", 0.0206, 0.3009, 0.9701], ["F", "8f", 0.2393, 0.0365, 0.6269]], "relaxed_in": "r²SCAN", "starting_structure": "a calculated one from the Alexandria database"}, "values": {"band_gap_eV": 7.22, "gap_type": "direct", "valence_top_at": "Γ", "conduction_bottom_at": "Γ", "least_direct_gap_eV": 7.22, "band_gap_with_spin_orbit_eV": 7.21}, "ground_state": {"method": "r²SCAN", "program": "dft", "energy_above_hull_meV_per_atom": 49, "band_gap_eV": 5.79, "magnetic_order": "none"}, "notes_on_the_results": {"notes": ["The gap with spin–orbit coupling is HSE06's, less the 0.01 eV that the coupling takes from the gap in r²SCAN on this structure."], "on_the_method": {"known_error": "In our tests on 19 halides to which it gave over 6 eV, HSE06 was 2 eV narrower than the measured gap on average."}}, "run_times": {"this_property": ["HSE06 single point with band energies (14 atoms, 30 k-points, bands at 4 k-points): 14 s on 16 vCPUs (Intel Xeon).", "r²SCAN+SOC single point with band energies (14 atoms, 48 k-points, with a search for the band edges over many further k-points): 19 s on 16 vCPUs (Intel Xeon).", "Together these used 8.8 vCPU-minutes.", "Of these, the runs added for a study of the band edges with spin–orbit coupling (methods run: r²SCAN+SOC) used 5.1 vCPU-minutes.", "A calculation may also rest on runs that weren't added for it."]}}